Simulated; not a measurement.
{"series": "Loss of OH from Zr(OH)ₙF₄₋ₙ as a radical, in the gas", "what_changes": "the number of OH ligands, n", "about": "These values are gathered from the members' own records, and the series may have further members that aren't given here. A pair of members is compared in the methods that have both. The methods disagree on it if two put it in opposite orders, each by more than any stated margin, and it's otherwise too close to tell if one is within that margin. Signs are counted likewise. A percentage is null where the mean size is within the margin. Agreement between methods doesn't show that they're right.", "quantities": [{"quantity": "the reaction's enthalpy at 298 K, in kJ/mol", "methods_and_checks": ["Single points, in Gaussian bases, on PBE0-D3(BJ) structures, with shared vibrational and spin–orbit terms. CCSD(T) is in a triple-zeta basis, with MP2's correction to quadruple zeta. A member may never have been made. The check that follows covers only the members that are marked as within it. On 30 measured transition metals' bond enthalpies (nearly all to F, Cl or methyl, and none of them to Zr or Hf), ωB97M-V is off by a mean of 18 kJ/mol (4.8%), and passes the marks that were set beforehand."], "members": [{"member": "ZrF3(OH)", "ωB97M-V": 538.8, "PBE0-D3(BJ)": 524.6, "r²SCAN-D4": 526.7, "ωB97M(2)": 538.8, "CCSD(T)": 540.1}, {"member": "ZrF2(OH)2", "ωB97M-V": 533.3, "PBE0-D3(BJ)": 518.5, "r²SCAN-D4": 520.6, "ωB97M(2)": 532.8, "CCSD(T)": 533.7}, {"member": "ZrF(OH)3", "ωB97M-V": 526.6, "PBE0-D3(BJ)": 511.6, "r²SCAN-D4": 513.7, "ωB97M(2)": 525.5, "CCSD(T)": 525.8}, {"member": "Zr(OH)4", "ωB97M-V": 519.2, "PBE0-D3(BJ)": 504.3, "r²SCAN-D4": 506.3, "ωB97M(2)": 517.5, "CCSD(T)": 517.1}], "agreement": {"margin": 4.0, "all methods": {"on_each_member's_sign": {"agree": 4, "disagree": 0}, "on_each_pair's_order": {"agree": 6, "disagree": 0}}, "PBE0-D3(BJ) against ωB97M-V": {"on_each_member's_sign": {"agree": 4, "disagree": 0}, "on_each_pair's_order": {"agree": 6, "disagree": 0}, "mean_difference": -14.7, "mean_absolute_difference_as_percent_of_the_mean_size": 2.8, "mean_absolute_difference_in_changes_between_members_as_percent_of_their_mean_size": 3.8}, "r²SCAN-D4 against ωB97M-V": {"on_each_member's_sign": {"agree": 4, "disagree": 0}, "on_each_pair's_order": {"agree": 6, "disagree": 0}, "mean_difference": -12.6, "mean_absolute_difference_as_percent_of_the_mean_size": 2.4, "mean_absolute_difference_in_changes_between_members_as_percent_of_their_mean_size": 4.0}, "ωB97M(2) against ωB97M-V": {"on_each_member's_sign": {"agree": 4, "disagree": 0}, "on_each_pair's_order": {"agree": 6, "disagree": 0}, "mean_difference": -0.825, "mean_absolute_difference_as_percent_of_the_mean_size": 0.2, "mean_absolute_difference_in_changes_between_members_as_percent_of_their_mean_size": 8.7}, "CCSD(T) against ωB97M-V": {"on_each_member's_sign": {"agree": 4, "disagree": 0}, "on_each_pair's_order": {"agree": 6, "disagree": 0}, "mean_difference": -0.3, "mean_absolute_difference_as_percent_of_the_mean_size": 0.2, "mean_absolute_difference_in_changes_between_members_as_percent_of_their_mean_size": 17.4}}}, {"quantity": "the length of the bond that breaks, in Å", "methods_and_checks": ["Relaxed in PBE0-D3(BJ), in the DFT code. On 33 measured gas-phase bond lengths, PBE0-D3(BJ) is off by a mean of 0.009 Å (0.5%), and passes the marks that were set beforehand."], "members": [{"member": "ZrF3(OH)", "PBE0-D3(BJ)": 1.897}, {"member": "ZrF2(OH)2", "PBE0-D3(BJ)": 1.908}, {"member": "ZrF(OH)3", "PBE0-D3(BJ)": 1.921}, {"member": "Zr(OH)4", "PBE0-D3(BJ)": 1.932}]}]}